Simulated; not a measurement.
{"formula": "V5CrGe2", "space_group": "P-4m2", "property": "altermagnetism and spin splitting", "method": {"name": "r²SCAN", "program": "dft", "known_error": "Its classing of a given order agreed with a second analysis for all 137 antiferromagnets in our tests, so it is as sure as the calculated order and structure."}, "notes": ["The remaining notes are on the crystal's structure and ground state.", "r²SCAN puts the magnetic metals Cr, Fe and Co too low in energy beside many of their compounds, so one that has been made can seem unstable, most of all where that element is among its competing phases.", "r²SCAN can give a metal moments that are too large, or that the real one lacks, and can choose the wrong order."], "structure": {"cell": {"a": 4.718, "c": 4.708}, "sites": [["V", "1a", 0, 0, 0], ["V", "4k", 0.253, 0.5, 0.2497], ["Cr", "1d", 0, 0, 0.5], ["Ge", "2g", 0, 0.5, 0.7508]], "relaxed_in": "r²SCAN", "starting_structure": "a calculated one from the Open Quantum Materials Database"}, "values": {"is_altermagnet": false, "largest_spin_moment_within_a_sphere_μB": 1.5}, "ground_state": {"method": "r²SCAN", "program": "dft", "energy_above_hull_meV_per_atom": 8, "magnetic_order": "antiferromagnetic"}, "notes_on_the_results": {"notes": ["In the calculated order, spins are opposed in all of the Cr–V1 pairs at 2.35 Å. An element's sites are numbered as they come in the structure. The real crystal's pattern can be another.", "It isn't an altermagnet, since a translation takes one spin's atoms to the other's, which makes the two spins' bands the same at every k-point. None of the orders that were searched is one."]}}